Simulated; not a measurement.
{"formula": "MgAl2O4", "space_group": "Fd-3m", "property": "the optical frequencies, with the atoms that move in each", "method": {"name": "lattice dynamics at Γ, starting from the crystal as relaxed in B3LYP", "program": "our DFT code", "run_in": "B3LYP", "as_run": ["Our DFT code calculated the vibrations at Γ by perturbation theory in B3LYP, for the relaxed crystal."], "in_general": "The harmonic frequencies at the zone centre of the primitive cell are calculated in the ground state's own method and magnetic order, for a metal or an insulator. They leave out the longitudinal shift, anharmonicity and the rest of the zone, so they can't show that a crystal is stable. Against 15 or more crystals' measurements, r²SCAN's and HSE06's highest frequency was typically 2 or 3% off, more if soft. Our DFT code gives the force constants, or VASP the forces on displaced atoms, from which our own scripts take them. The scripts impose the crystal's symmetry and the acoustic sum rule, and find the modes."}, "notes": ["Our DFT code calculated the vibrations at Γ by perturbation theory in B3LYP, for the relaxed crystal."], "structure": {"origin_choice": 2, "cell": {"a": 8.119}, "sites": [["Mg", "8a", 0.125, 0.125, 0.125], ["Al", "16d", 0.5, 0.5, 0.5], ["O", "32e", 0.2636, 0.2636, 0.2636]], "relaxed_in": "B3LYP", "starting_structure": "a measured one from the Crystallography Open Database"}, "values": {"lowest_optical_vibration_at_Γ_in_cm⁻¹": 265, "highest_vibration_at_Γ_without_the_longitudinal_shift_in_cm⁻¹": 766}, "notes_on_the_results": {"notes": ["Optical vibrations at Γ in cm⁻¹, each with the element that has the largest share of its kinetic energy: 265 (×3, 85% Al), 312 (×3, 52% Mg), 314 (×3, 70% Mg), 334 (×3, 100% O), 385 (×2, 100% Al), 400 (×2, 100% O), 442 (×3, 85% O), 458 (×3, 50% Al), 549 (×3, 73% O), 575 (×3, 42% Al), 604 (×2, 100% O), 653 (97% Al), 659 (×3, 57% O), 664 (×3, 97% O), 751 (97% O), 766 (100% O). In a polar crystal these are the transverse frequencies.", "Each element's frequency in cm⁻¹, if one of its atoms moved in every primitive cell, all in step, with the other atoms held, as a root mean square over sites and directions: Mg 394, Al 443 and O 521. The root mean square of all the frequencies at Γ, with the three acoustic ones as zero, is 483 cm⁻¹."]}, "run_times": {"this_calculation": ["Our DFT code, B3LYP DFPT Γ-point phonons with their ground state (14 atoms, 4×4×4 k-mesh): 1.9 min on 16 vCPUs (Intel Xeon)."]}}